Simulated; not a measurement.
{"formula": "Rb6OBr4", "space_group": "R-3c", "property": "relaxed structure and formation energy", "method": {"name": "r²SCAN+rVV10", "program": "dft", "known_error": "On compounds with a large volume per atom in our tests, it missed measured formation enthalpies by 0.06 eV per atom and volumes by 1.7% on average. Its competing phases and elements may have used one too. Put on one zero, their energies agreed within 0.13 meV per atom in nine of ten, but about one magnetic run in fifty ended in another state."}, "notes": ["A learned potential took the relaxation's first steps, and DFT finished it. No distortion of lower symmetry was looked for, except any that an order of spins or orbitals brings, so the crystal may be unstable against one.", "The hull is built from a list of measured and predicted phases of these elements, in the same method. Most of those were relaxed by a learned potential and then loosely by DFT, which in a few left the potential's cell as it was.", "A label such as Br1 counts that element's sites, in the structure's order.", "The formation energy is relative to bcc Rb, O₂ molecules and solid Br₂.", "Our list of phases has no other structure of this formula, so none was compared.", "The gap in r²SCAN+rVV10 is typically 20 to 30% too narrow, by our tests."], "values": {"formation_energy_eV_per_atom": -1.77, "energy_above_hull_meV_per_atom": 0, "cohesive_energy_eV_per_atom": 3.02, "band_gap_eV": 1.98, "gap_is_direct": true, "least_direct_gap_eV": 1.98, "density_g_per_cm3": 3.58, "volume_Å3_per_atom": 35.75, "magnetic_order": "none", "dimensions_of_bonding": 3, "is_polar": false, "nearest_neighbours_Å": {"Rb–O": 2.71, "Rb–Br": 3.36}, "neighbours": {"Rb": "1 O at 2.71 Å and 5 Br at 3.36 to 3.64 Å [RbOBr₅ octahedron, angles 85 to 103°]", "O": "6 Rb at 2.71 Å", "Br1": "6 Rb at 3.36 Å", "Br2": "8 Rb at 3.48 to 3.64 Å"}, "shortest_distances_of_other_pairs_Å": {"Rb–Rb": 3.81}, "lowest_mixture_of_other_formulas": [{"formula": "RbBr", "space_group": "Pm-3m", "share_of_atoms": 0.545, "formation_energy_eV_per_atom": -1.985, "structure_is_from": "the Materials Project"}, {"formula": "Rb3OBr", "space_group": "Pnma", "share_of_atoms": 0.455, "formation_energy_eV_per_atom": -1.483, "structure_is_by_analogy": true}], "energy_above_that_mixture_meV_per_atom": -13}, "measured": ["Measured at an unlisted temperature: a = 13.078 Å and c = 16.466 Å (Mudring and Jansen, Zeitschrift für anorganische und allgemeine Chemie 627, 1606, 2001; COD 1535600). The relaxed volume is 3.2% smaller. In the measured cell, the relaxed fractional coordinates put every atom within 0.03 Å of its measured place.", "Measured: volume 36.95 Å³/atom (diffraction)."], "structure": {"cell": {"a": 12.864, "c": 16.465}, "sites": [["Rb", "36f", 0.0253, 0.1823, 0.4041], ["O", "6b", 0, 0, 0], ["Br", "6a", 0, 0, 0.25], ["Br", "18e", 0.3711, 0, 0.25]], "relaxed_in": "r²SCAN+rVV10", "before_relaxation": {"source": "a measured one from the Crystallography Open Database", "space_group": "R-3c", "cell": {"a": 13.078, "c": 16.466}, "sites": [["Rb", "36f", 0.0253, 0.1807, 0.4037], ["O", "6b", 0, 0, 0], ["Br", "6a", 0, 0, 0.25], ["Br", "18e", 0.3703, 0, 0.25]]}}, "notes_on_the_results": {"notes": ["The RbBr in the mixture lies 3 meV per atom below its usual form, which is in space group Fm-3m (COD 9009737).", "The relaxed crystal is itself among the listed phases, one from the Materials Project, and the Materials Project or the COD lists a sample in its space group.", "No moments survive from a start with parallel spins.", "The band gap is direct, at Γ."]}, "run_times": {"relaxation_and_ground_state": ["r²SCAN+rVV10 single point (22 atoms, 3×3×3 k-mesh, spin-polarised): 19 s on 4 vCPUs (Intel Xeon 6975P-C).", "r²SCAN+rVV10 relaxation (22 atoms, 3×3×3 k-mesh, 5 steps): 11 s on 16 vCPUs (Intel Xeon).", "r²SCAN+rVV10 relaxation (22 atoms, 54 k-points, 2 steps): 57 s on 4 vCPUs (AMD EPYC 7R43).", "r²SCAN+rVV10 single point with band energies, 2 runs (22 atoms, 3×3×3 k-mesh): 6 s (bands at 3 k-points) and 13 s (bands at 24 k-points) on 16 vCPUs.", "Together these used 13 vCPU-minutes."]}}